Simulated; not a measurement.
{"formula": "CaGe2Br6", "space_group": "C2/m", "property": "spin–orbit splittings at the band edges", "method": {"name": "r²SCAN with spin–orbit coupling", "program": "dft", "known_error": "In our tests on 11 semiconductors with no atom heavier than tellurium, r²SCAN's split-off energies were typically 5% under the measured ones (in Carrier and Wei, arXiv:cond-mat/0403409), while its gaps are usually too narrow, and its spin splittings have had only one test against measurement (Sakano et al., arXiv:1205.3005)."}, "notes": ["The bands, and so the gap, were made self-consistent with spin–orbit coupling, with no atom moved.", "The crystal has an inversion, which with time reversal keeps every level twofold, so no band's spins are split.", "Coordinates of k are in the reciprocal axes of the conventional cell.", "The remaining notes are on the crystal's structure and ground state.", "The gap of a halide in r²SCAN+rVV10 is typically 25 to 35% too narrow, by our tests."], "values": {"r²SCAN_gap_without_the_coupling_eV": 2.8, "r²SCAN_gap_with_the_coupling_eV": 2.77, "valence_top_at": "near k = (0, 0.31, 0.5)", "conduction_bottom_at": "zone-boundary point k = (1, 0, −0.5)", "valence_spin_splitting_meV": 0, "valence_spin_splitting_coefficient_α_eV_Å": 0, "conduction_spin_splitting_meV": 0, "conduction_spin_splitting_coefficient_α_eV_Å": 0}, "structure": {"cell": {"a": 14.437, "b": 4.066, "c": 9.454, "beta": 102.4}, "sites": [["Ca", "2a", 0, 0, 0], ["Ge", "4i", 0.3312, 0, 0.6629], ["Br", "4i", 0.0309, 0, 0.3123], ["Br", "4i", 0.3074, 0, 0.3603], ["Br", "4i", 0.3569, 0, 0.9668]], "relaxed_in": "r²SCAN+rVV10", "starting_structure": "a calculated one from the Alexandria database"}, "ground_state": {"method": "r²SCAN+rVV10", "program": "dft", "energy_above_hull_meV_per_atom": 12, "magnetic_order": "none"}, "notes_on_the_results": {"notes": ["Without the coupling, neither edge is a threefold level that lies clear of the other bands, so no split-off energy is given."]}, "run_times": {"this_property": ["r²SCAN single point, 2 runs (9 atoms): 5 s (36 k-points) and 10 s (144 k-points) on 4 vCPUs (AMD EPYC).", "r²SCAN single point with band energies (9 atoms, 36 k-points, bands at 87 k-points): 8 s on 16 vCPUs (Intel Xeon).", "r²SCAN single point with band energies, 2 runs (9 atoms, 36 k-points): 8 s (bands at 15 k-points) and 35 s (bands at 54 k-points) on 4 vCPUs.", "r²SCAN+SOC single point with band energies (9 atoms, 36 k-points, with a search for the band edges over many further k-points): 11 s on 16 vCPUs (Intel Xeon).", "Together these used 8.9 vCPU-minutes."]}}